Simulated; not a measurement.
{"material": "amorphous Mg₀.₆La₀.₄O₁.₂ on monolayer MoSe₂", "family": "amorphous insulators on monolayer channels", "design": {"channel": "MoSe2", "host": "Mg", "guest": "La", "share": 0.4, "nitrogen": 0}, "what": "one periodic stack of amorphous Mg₀.₆La₀.₄O₁.₂ and monolayer MoSe₂, with two interfaces", "formula": "La24Mg36Mo12H8O76Se24", "method": "A stack is periodic, with one perfect trigonal prismatic sheet of 12 formula units between the two faces of a film of the insulator. The film was melted and quenched alone by the learned potential PET-MAD, with every mass set to 25 u, and four hydrogens on each face, which extra anions balance (two H₂O in an oxide). Restraints kept it within 21 Å, the anions apart, and each hydrogen on an anion near its face. That potential, with D3's dispersion, laid the sheet on the film and set the stack's height. Then r²SCAN+rVV10 relaxed its atoms for up to about eight steps at Γ, and r²SCAN at one other k-point lined up the sheet and the film's middle by the potentials at their atoms. The insulator's edges are medians over 6 cells of the glass alone, which PET-MAD quenched and r²SCAN relaxed. They are from PBE0 with 1/ε∞ of exact exchange, in one snapshot of PET-MAD's zero-point and 300 K vibrations. The sheet is cut from the 2H crystal, as r²SCAN+rVV10 relaxes that. Its edges are the free sheet's in HSE06, each moved as spin–orbit coupling moves r²SCAN's. The code is our DFT code, but for the crystal, the spin–orbit shifts and the glass's ε∞, which are VASP's.", "check_against_measurements": {"summary": "This method failed its check, against 20 barriers for holes by photoemission on MoS₂ and WS₂ of one or more layers. A change of insulator was 1.31 eV off (root mean square), where 0.5 was allowed and predicting no change gives 1.28. The values were 1.0 eV off, and the worst, one each of TiO₂ and ZnO, 2.5 eV. Three changes of channel on silica were 0.95 eV off, against 0.57. Six conduction edges by internal photoemission were from 0.4 eV too low to 1.4 eV too high. These figures are from before hydrogen was tethered to the anions in the melt. The channel's gap, which the barrier for electrons subtracts, is unchecked, as are the density, the permittivity and the bonds.", "properties": {}}, "caveats": ["The barriers rest on the dipoles of the film's faces, which the potential and the assumed amount of hydrogen set, and the standard errors leave that out. The potential feels no long-range field, and nothing keeps a film unpolarised. So a stack's barriers are for the film's middle, between faces whose own can differ by 2 eV. An insulator that is grown on a sheet may meet it quite differently, and its screening of the sheet's gap isn't included.", "A stack has a gap if r²SCAN gives it over 0.3 eV at its one k-point. The others are averaged in, and the mean is unsound if they are the majority.", "By our own rule, a cell is partly crystallised if its cations' strongest Bragg peak is over half a perfect crystal's. Glassy ones have 0.15 to 0.4 of it, and some lie between.", "The hybrid's gaps of these glasses can miss those of real films by about 2 eV either way. Silica's is 9.9 eV against a measured 8.9 (Afanas'ev and Stesmans, 2000).", "The quick quench leaves defects in some films, such as molecules of water, or silicon with under four anions."], "this_stack": {"electron_barrier_ev": 2.722, "hole_barrier_ev": 0.871, "r2scan_gap_at_one_k_point_ev": 1.303}, "mean_of_all_stacks": {"electron_barrier_ev": 3.105, "hole_barrier_ev": 0.489, "percent_with_a_gap": 100.0}, "partly_crystallised": false, "strongest_bragg_peak_of_the_cations": 0.157, "closest_pair_across_without_hydrogen": {"atoms": "Se–O", "angstrom": 2.72}, "hydrogens_on_no_anion": 0, "oxygens_with_two_or_more_hydrogens": 0, "quench_ps": 15.6, "structure_from_learned_potential": {"lattice_angstrom": [[11.46, 0.0, 0.0], [-5.73, 9.924, 0.0], [0.0, 0.0, 25.705]], "sites_fractional": [["Mo", 0.2042, 0.6798, 0.0487], ["Se", 0.8687, 0.347, 0.9832], ["Se", 0.8686, 0.3447, 0.112], ["Mo", 0.3699, 0.0136, 0.0488], ["Se", 0.0384, 0.6799, 0.9854], ["Se", 0.0364, 0.6796, 0.1131], ["Mo", 0.2027, 0.1794, 0.0486], ["Se", 0.8694, 0.844, 0.9838], ["Se", 0.8681, 0.8464, 0.1128], ["Mo", 0.3701, 0.5111, 0.0472], ["Se", 0.0367, 0.179, 0.9836], ["Se", 0.0348, 0.179, 0.1124], ["Mo", 0.5368, 0.8464, 0.0476], ["Se", 0.2028, 0.5129, 0.9832], ["Se", 0.2044, 0.5112, 0.1109], ["Mo", 0.5328, 0.3427, 0.0489], ["Se", 0.2023, 0.0123, 0.985], ["Se", 0.2019, 0.0125, 0.1131], ["Mo", 0.702, 0.679, 0.0486], ["Se", 0.3686, 0.3437, 0.9834], ["Se", 0.3681, 0.3454, 0.1129], ["Mo", 0.8696, 0.0124, 0.0474], ["Se", 0.5367, 0.6792, 0.9832], ["Se", 0.5351, 0.6788, 0.112], ["Mo", 0.7018, 0.1797, 0.0472], ["Se", 0.369, 0.8469, 0.9846], ["Se", 0.3712, 0.8468, 0.1127], ["Mo", 0.8691, 0.5121, 0.0488], ["Se", 0.534, 0.178, 0.9832], ["Se", 0.5368, 0.1785, 0.1129], ["Mo", 0.0358, 0.8459, 0.0489], ["Se", 0.6986, 0.5095, 0.986], ["Se", 0.7015, 0.5118, 0.1129], ["Mo", 0.0351, 0.3449, 0.0474], ["Se", 0.7025, 0.0127, 0.9827], ["Se", 0.704, 0.0148, 0.1106], ["O", 0.2023, 0.5537, 0.7767], ["O", 0.4303, 0.5467, 0.8371], ["Mg", 0.2864, 0.9133, 0.7227], ["O", 0.9342, 0.55, 0.2939], ["O", 0.6869, 0.0759, 0.4251], ["La", 0.5882, 0.5541, 0.6422], ["O", 0.8881, 0.1474, 0.5015], ["O", 0.4275, 0.5162, 0.5496], ["O", 0.6212, 0.4312, 0.8299], ["O", 0.9667, 0.119, 0.3973], ["Mg", 0.4035, 0.8312, 0.6066], ["La", 0.6052, 0.0335, 0.7246], ["La", 0.2364, 0.8884, 0.3717], ["Mg", 0.3164, 0.4688, 0.4847], ["La", 0.0386, 0.0049, 0.8062], ["Mg", 0.0266, 0.3212, 0.5259], ["O", 0.5526, 0.8675, 0.7957], ["La", 0.2223, 0.5037, 0.3783], ["O", 0.5536, 0.2345, 0.3878], ["Mg", 0.7088, 0.3171, 0.8167], ["O", 0.4041, 0.6341, 0.4451], ["O", 0.059, 0.8727, 0.5926], ["Mg", 0.8991, 0.7232, 0.731], ["O", 0.2315, 0.6511, 0.5872], ["O", 0.1936, 0.9366, 0.8565], ["O", 0.2038, 0.0868, 0.3464], ["Mg", 0.9244, 0.2464, 0.432], ["La", 0.1483, 0.621, 0.683], ["La", 0.1706, 0.142, 0.4295], ["O", 0.2267, 0.111, 0.521], ["Mg", 0.0939, 0.6877, 0.2535], ["Mg", 0.4284, 0.1892, 0.7539], ["Mg", 0.827, 0.6274, 0.3222], ["O", 0.9747, 0.5984, 0.633], ["O", 0.1437, 0.6552, 0.3834], ["Mg", 0.292, 0.5859, 0.8472], ["O", 0.1291, 0.3854, 0.2965], ["O", 0.0756, 0.5175, 0.2186], ["O", 0.4411, 0.9651, 0.3171], ["Mg", 0.434, 0.1252, 0.6339], ["La", 0.0045, 0.3261, 0.7756], ["O", 0.9843, 0.3737, 0.6867], ["Mg", 0.8184, 0.9952, 0.4476], ["La", 0.5018, 0.8356, 0.4023], ["O", 0.9066, 0.8103, 0.3524], ["O", 0.3144, 0.1866, 0.8177], ["Mg", 0.9725, 0.2781, 0.6241], ["O", 0.8637, 0.8865, 0.4979], ["O", 0.3764, 0.4929, 0.2334], ["La", 0.4507, 0.3127, 0.5348], ["La", 0.8943, 0.734, 0.445], ["O", 0.926, 0.9028, 0.7181], ["O", 0.3647, 0.1341, 0.2361], ["Mg", 0.8899, 0.6886, 0.5905], ["O", 0.8102, 0.8987, 0.8302], ["O", 0.2998, 0.0741, 0.6911], ["Mg", 0.941, 0.0734, 0.6959], ["O", 0.1241, 0.382, 0.4614], ["La", 0.6202, 0.7152, 0.5126], ["O", 0.6688, 0.9256, 0.3235], ["O", 0.3935, 0.9485, 0.4456], ["Mg", 0.0349, 0.5631, 0.5678], ["O", 0.8418, 0.0807, 0.6246], ["O", 0.3962, 0.6643, 0.3205], ["O", 0.5768, 0.8696, 0.5718], ["O", 0.7058, 0.483, 0.5895], ["La", 0.5626, 0.4345, 0.3973], ["Mg", 0.0367, 0.949, 0.309], ["Mg", 0.5534, 0.1324, 0.4479], ["O", 0.6221, 0.1559, 0.6403], ["Mg", 0.4831, 0.8352, 0.2787], ["O", 0.6232, 0.2577, 0.5075], ["La", 0.2445, 0.2433, 0.2782], ["O", 0.6852, 0.8103, 0.4228], ["O", 0.0974, 0.7851, 0.7183], ["O", 0.7463, 0.7476, 0.5974], ["Mg", 0.3192, 0.9465, 0.255], ["O", 0.081, 0.0963, 0.6455], ["La", 0.6807, 0.1118, 0.5592], ["La", 0.2206, 0.9033, 0.5232], ["O", 0.6268, 0.8335, 0.6933], ["O", 0.9309, 0.3403, 0.369], ["O", 0.2961, 0.7614, 0.2435], ["O", 0.6633, 0.5438, 0.4825], ["O", 0.1378, 0.3318, 0.5844], ["O", 0.6339, 0.2827, 0.7419], ["O", 0.9696, 0.1724, 0.8501], ["O", 0.121, 0.9109, 0.4422], ["O", 0.6245, 0.8887, 0.2241], ["O", 0.8762, 0.6137, 0.8926], ["Mg", 0.6351, 0.4679, 0.7545], ["O", 0.3685, 0.3943, 0.3397], ["O", 0.6655, 0.1352, 0.8391], ["Mg", 0.9554, 0.519, 0.3689], ["Mg", 0.2903, 0.5154, 0.595], ["La", 0.6612, 0.1485, 0.3379], ["O", 0.9882, 0.0743, 0.2787], ["O", 0.8168, 0.0768, 0.7517], ["Mg", 0.7931, 0.0165, 0.2599], ["O", 0.441, 0.3021, 0.6238], ["La", 0.2625, 0.2841, 0.6802], ["Mg", 0.9568, 0.3929, 0.2723], ["O", 0.2692, 0.7288, 0.8682], ["La", 0.0068, 0.0395, 0.5632], ["La", 0.7798, 0.3893, 0.6602], ["O", 0.8089, 0.5412, 0.3914], ["O", 0.9462, 0.6297, 0.5203], ["Mg", 0.4285, 0.3825, 0.8217], ["La", 0.4513, 0.6579, 0.7473], ["Mg", 0.7336, 0.8054, 0.3493], ["O", 0.366, 0.3427, 0.4549], ["Mg", 0.7673, 0.043, 0.8293], ["O", 0.9049, 0.442, 0.8068], ["Mg", 0.7472, 0.8599, 0.7538], ["O", 0.7568, 0.5599, 0.6968], ["O", 0.4396, 0.3751, 0.742], ["O", 0.6558, 0.6599, 0.7642], ["La", 0.4428, 0.9469, 0.8524], ["Mg", 0.4783, 0.5586, 0.2995], ["La", 0.0526, 0.6646, 0.8324], ["O", 0.8293, 0.2001, 0.2764], ["O", 0.097, 0.1907, 0.7459], ["O", 0.4149, 0.0139, 0.7743], ["O", 0.3668, 0.8267, 0.683], ["La", 0.716, 0.6681, 0.8521], ["O", 0.907, 0.3607, 0.5689], ["Mg", 0.257, 0.5698, 0.2524], ["Mg", 0.9714, 0.2047, 0.3276], ["Mg", 0.7608, 0.4585, 0.5201], ["O", 0.9269, 0.7538, 0.8054], ["O", 0.6527, 0.6154, 0.3231], ["O", 0.3609, 0.5316, 0.6651], ["O", 0.4032, 0.9945, 0.5774], ["Mg", 0.0954, 0.9397, 0.6677], ["Mg", 0.706, 0.883, 0.6261], ["O", 0.1328, 0.8621, 0.2802], ["H", 0.0734, 0.5038, 0.1817], ["H", 0.4178, 0.511, 0.1996], ["H", 0.6074, 0.8816, 0.1874], ["H", 0.4094, 0.1685, 0.2033], ["H", 0.9833, 0.1883, 0.8869], ["H", 0.2983, 0.1142, 0.8417], ["H", 0.8402, 0.529, 0.9104], ["H", 0.1736, 0.9276, 0.8933]]}, "structure_after_r2scan": {"lattice_angstrom": [[11.46, 0.0, 0.0], [-5.73, 9.924, 0.0], [0.0, 0.0, 25.705]], "sites_fractional": [["Mo", 0.2362, 0.682, 0.0463], ["Se", 0.9014, 0.3488, 0.9802], ["Se", 0.901, 0.3465, 0.1098], ["Mo", 0.4025, 0.014, 0.0469], ["Se", 0.0698, 0.6804, 0.9813], ["Se", 0.0688, 0.6821, 0.1108], ["Mo", 0.2349, 0.1813, 0.0465], ["Se", 0.9018, 0.846, 0.9805], ["Se", 0.9018, 0.8479, 0.1104], ["Mo", 0.4018, 0.5135, 0.0456], ["Se", 0.0699, 0.1811, 0.981], ["Se", 0.0673, 0.1811, 0.1105], ["Mo", 0.5695, 0.8486, 0.046], ["Se", 0.2357, 0.5155, 0.9807], ["Se", 0.2354, 0.5138, 0.1098], ["Mo", 0.5662, 0.3456, 0.0476], ["Se", 0.2365, 0.0151, 0.9824], ["Se", 0.2337, 0.013, 0.1109], ["Mo", 0.7352, 0.6805, 0.046], ["Se", 0.402, 0.3466, 0.9813], ["Se", 0.4001, 0.3471, 0.1114], ["Mo", 0.9025, 0.0141, 0.0451], ["Se", 0.5685, 0.6811, 0.9811], ["Se", 0.5686, 0.6805, 0.1103], ["Mo", 0.7351, 0.1814, 0.045], ["Se", 0.4024, 0.8483, 0.9818], ["Se", 0.4025, 0.8472, 0.1114], ["Mo", 0.902, 0.5148, 0.046], ["Se", 0.5669, 0.1809, 0.9814], ["Se", 0.5695, 0.1795, 0.1115], ["Mo", 0.068, 0.8465, 0.0457], ["Se", 0.7309, 0.5101, 0.9831], ["Se", 0.7355, 0.5145, 0.1114], ["Mo", 0.0681, 0.3476, 0.0452], ["Se", 0.7353, 0.0146, 0.9802], ["Se", 0.7383, 0.017, 0.1093], ["O", 0.1991, 0.5566, 0.7816], ["O", 0.4284, 0.5491, 0.8443], ["Mg", 0.2752, 0.9138, 0.7243], ["O", 0.9232, 0.5459, 0.293], ["O", 0.682, 0.0801, 0.4227], ["La", 0.5818, 0.5528, 0.6422], ["O", 0.8737, 0.1475, 0.5017], ["O", 0.4192, 0.5162, 0.5503], ["O", 0.62, 0.4335, 0.834], ["O", 0.9549, 0.1163, 0.3967], ["Mg", 0.394, 0.8363, 0.605], ["La", 0.5922, 0.0262, 0.7231], ["La", 0.2279, 0.8898, 0.3716], ["Mg", 0.3021, 0.4647, 0.4855], ["La", 0.0325, 0.0068, 0.8083], ["Mg", 0.0115, 0.3237, 0.5241], ["O", 0.5301, 0.8576, 0.7976], ["La", 0.2121, 0.4946, 0.377], ["O", 0.5443, 0.234, 0.3862], ["Mg", 0.7014, 0.3141, 0.819], ["O", 0.3925, 0.6277, 0.444], ["O", 0.0479, 0.8784, 0.5952], ["Mg", 0.8974, 0.7245, 0.7319], ["O", 0.2244, 0.6554, 0.5865], ["O", 0.1868, 0.9364, 0.8559], ["O", 0.1896, 0.0815, 0.3459], ["Mg", 0.9064, 0.2424, 0.4298], ["La", 0.149, 0.6219, 0.6834], ["La", 0.1566, 0.1384, 0.43], ["O", 0.2115, 0.1083, 0.5212], ["Mg", 0.0878, 0.6834, 0.2556], ["Mg", 0.4223, 0.1932, 0.7558], ["Mg", 0.8175, 0.6237, 0.3227], ["O", 0.9721, 0.6038, 0.6358], ["O", 0.1399, 0.6532, 0.3766], ["Mg", 0.2937, 0.5954, 0.8512], ["O", 0.1206, 0.3762, 0.2947], ["O", 0.0693, 0.5127, 0.2188], ["O", 0.4308, 0.9594, 0.3157], ["Mg", 0.4216, 0.1238, 0.6356], ["La", 0.0033, 0.3306, 0.7781], ["O", 0.9833, 0.3725, 0.6883], ["Mg", 0.8059, 0.9941, 0.4475], ["La", 0.4884, 0.8294, 0.4004], ["O", 0.8979, 0.8069, 0.3522], ["O", 0.3112, 0.1905, 0.8211], ["Mg", 0.9686, 0.2771, 0.6244], ["O", 0.8554, 0.8884, 0.4977], ["O", 0.3705, 0.4867, 0.2318], ["La", 0.4359, 0.306, 0.5358], ["La", 0.8828, 0.7333, 0.4454], ["O", 0.9253, 0.9064, 0.719], ["O", 0.3573, 0.1296, 0.234], ["Mg", 0.8826, 0.6917, 0.5924], ["O", 0.8023, 0.9016, 0.8336], ["O", 0.2832, 0.073, 0.6929], ["Mg", 0.9301, 0.0771, 0.6982], ["O", 0.1097, 0.3798, 0.4595], ["La", 0.6069, 0.7144, 0.5129], ["O", 0.6584, 0.9198, 0.3213], ["O", 0.3866, 0.9462, 0.444], ["Mg", 0.0253, 0.5635, 0.5699], ["O", 0.8276, 0.0803, 0.626], ["O", 0.3856, 0.6586, 0.3174], ["O", 0.5674, 0.8727, 0.5721], ["O", 0.7008, 0.4827, 0.5918], ["La", 0.5536, 0.4335, 0.3993], ["Mg", 0.0253, 0.9428, 0.3073], ["Mg", 0.5454, 0.1321, 0.4469], ["O", 0.6098, 0.1568, 0.6427], ["Mg", 0.4743, 0.8312, 0.2769], ["O", 0.6125, 0.2592, 0.5067], ["La", 0.2344, 0.2377, 0.2788], ["O", 0.6747, 0.809, 0.4225], ["O", 0.0931, 0.7674, 0.7303], ["O", 0.7349, 0.7473, 0.5977], ["Mg", 0.3111, 0.9433, 0.254], ["O", 0.07, 0.1121, 0.646], ["La", 0.6715, 0.116, 0.5604], ["La", 0.2058, 0.9003, 0.5242], ["O", 0.6196, 0.8295, 0.6953], ["O", 0.9221, 0.3374, 0.3654], ["O", 0.2898, 0.7592, 0.2392], ["O", 0.6552, 0.546, 0.4834], ["O", 0.1291, 0.337, 0.5803], ["O", 0.6285, 0.2862, 0.7447], ["O", 0.9656, 0.176, 0.8528], ["O", 0.1117, 0.9083, 0.4425], ["O", 0.6145, 0.8862, 0.2211], ["O", 0.8871, 0.6221, 0.8973], ["Mg", 0.6319, 0.4705, 0.7574], ["O", 0.3577, 0.39, 0.3402], ["O", 0.6571, 0.134, 0.8465], ["Mg", 0.948, 0.5169, 0.3683], ["Mg", 0.2816, 0.5179, 0.5945], ["La", 0.6506, 0.1457, 0.3364], ["O", 0.9754, 0.0667, 0.2765], ["O", 0.8059, 0.0751, 0.7545], ["Mg", 0.7816, 0.0112, 0.2584], ["O", 0.4283, 0.301, 0.6255], ["La", 0.2557, 0.2908, 0.6828], ["Mg", 0.9484, 0.3881, 0.2736], ["O", 0.2591, 0.7288, 0.8763], ["La", 0.9942, 0.0424, 0.5624], ["La", 0.776, 0.3903, 0.6627], ["O", 0.802, 0.539, 0.3922], ["O", 0.9401, 0.6335, 0.5222], ["Mg", 0.4267, 0.3862, 0.8259], ["La", 0.4462, 0.6506, 0.7496], ["Mg", 0.7249, 0.8028, 0.3492], ["O", 0.3534, 0.339, 0.4556], ["Mg", 0.7651, 0.0498, 0.8324], ["O", 0.8987, 0.4405, 0.8124], ["Mg", 0.7423, 0.8605, 0.756], ["O", 0.7505, 0.5618, 0.6985], ["O", 0.4347, 0.3825, 0.7455], ["O", 0.6511, 0.6609, 0.7684], ["La", 0.4351, 0.9488, 0.852], ["Mg", 0.4689, 0.5526, 0.2992], ["La", 0.0542, 0.6696, 0.828], ["O", 0.8176, 0.195, 0.2738], ["O", 0.0893, 0.1905, 0.7493], ["O", 0.4099, 0.0189, 0.7738], ["O", 0.3618, 0.8387, 0.6812], ["La", 0.7148, 0.6718, 0.8547], ["O", 0.8952, 0.3609, 0.5712], ["Mg", 0.2525, 0.5663, 0.2513], ["Mg", 0.9593, 0.1961, 0.3262], ["Mg", 0.7513, 0.4601, 0.5212], ["O", 0.9178, 0.756, 0.8071], ["O", 0.6426, 0.611, 0.324], ["O", 0.3428, 0.5327, 0.6666], ["O", 0.3927, 0.0006, 0.5762], ["Mg", 0.0867, 0.9566, 0.6668], ["Mg", 0.6941, 0.8822, 0.6268], ["O", 0.1248, 0.8595, 0.2783], ["H", 0.0637, 0.5037, 0.1818], ["H", 0.4159, 0.5045, 0.1989], ["H", 0.5905, 0.8762, 0.1851], ["H", 0.4259, 0.1787, 0.2084], ["H", 0.9819, 0.1999, 0.889], ["H", 0.2936, 0.1174, 0.8448], ["H", 0.8425, 0.5252, 0.894], ["H", 0.1613, 0.9092, 0.8916]]}, "definitions": "The barrier for holes is the channel's valence edge less the insulator's, and that for electrons is the insulator's conduction edge less the channel's. By our own rule, the glass's valence edge passes over one filled level for every 20 anions, which in oxides usually puts it 0.2 to 0.7 eV under the highest, and with nitrogen can put it further. Its conduction edge passes over up to as many empty levels that are spread over fewer than ten atoms.", "run_times": ["r²SCAN and HSE06 on the channel in our DFT code, 2 runs (3 to 12 atoms): 10 to 58 s each on 16 vCPUs (AMD EPYC).", "melt, quench and vibrations of the glass with PET-MAD, 6 runs (110 atoms): 2,169 to 2,348 s each on 4 vCPUs (AMD EPYC).", "r²SCAN relaxation of the glass in our DFT code, 6 runs (110 atoms): 108 to 551 s each on 16 vCPUs (AMD EPYC).", "levels of the glass in our DFT code, once with HSE06 and twice with dielectric-dependent PBE0, 6 runs (110 atoms): 311 to 497 s each on 16 vCPUs (AMD EPYC).", "melt and quench of the film with PET-MAD, 16 runs (144 atoms): 2,261 to 2,611 s each on 4 vCPUs (AMD EPYC).", "relaxation of the sheet on the film with PET-MAD and D3, 16 runs (180 atoms): 464 to 1,614 s each on 4 vCPUs (AMD EPYC).", "r²SCAN+rVV10 relaxation of the stack in our DFT code, 16 runs (180 atoms): 114 to 231 s each on 16 vCPUs (AMD EPYC)."]}